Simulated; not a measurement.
{"formula": "Ba3Fe2Ge4O14", "space_group": "C2", "property": "band gap", "method": {"name": "HSE06, without phonons or spin–orbit coupling", "program": "dft", "known_error": "In our tests on 44 magnetic insulators of 3d metals, HSE06 missed the measured gap, mostly an edge of absorption, by 0.7 eV on average, and was usually too wide."}, "notes": ["The least direct gap is taken within one spin.", "Excitations within a partly filled d shell can absorb light far below this gap.", "The remaining notes are on the crystal's structure and ground state.", "r²SCAN+U can choose the wrong magnetic order, or give one to a crystal that really has none."], "caution": "The crystal's structure or ground state is in some doubt; see the notes after the results.", "structure": {"cell": {"a": 14.935, "b": 8.477, "c": 5.266, "beta": 90.92}, "sites": [["Ba", "2a", 0, 0, 0], ["Ba", "4c", 0.2066, 0.3582, 0.9925], ["Fe", "2a", 0, 0.5645, 0], ["Fe", "2b", 0, 0.3345, 0.5], ["Ge", "4c", 0.1238, 0.6891, 0.4878], ["Ge", "4c", 0.168, 0.0658, 0.5091], ["O", "4c", 0.055, 0.7409, 0.2346], ["O", "4c", 0.0588, 0.413, 0.2224], ["O", "4c", 0.0866, 0.1826, 0.6517], ["O", "4c", 0.1047, 0.5619, 0.737], ["O", "4c", 0.1547, 0.8736, 0.6435], ["O", "4c", 0.1701, 0.0672, 0.1854], ["O", "4c", 0.2286, 0.6285, 0.345]], "relaxed_in": "r²SCAN+U (U = 2.5 eV on Fe)", "starting_structure": "a calculated one from the Alexandria database"}, "values": {"band_gap_eV": 3.71, "gap_type": "between opposite spins", "valence_top_at": "Γ", "conduction_bottom_at": "Γ", "least_direct_gap_eV": 3.79, "least_direct_gap_at": "Γ", "sizes_of_the_largest_moments_within_atomic_spheres_μB": {"Fe": 3.98}}, "ground_state": {"method": "r²SCAN+U", "program": "dft", "energy_above_hull_meV_per_atom": 4, "band_gap_eV": 2.68, "magnetic_order": "ferrimagnetic"}, "notes_on_the_results": {"notes": ["The valence top is in the spin of the positive moments, and the conduction bottom in the other.", "The remaining notes are on the crystal's structure and ground state.", "The crystal's relaxation moved far from the starting structure."]}, "run_times": {"this_property": ["HSE06 single point with band energies (23 atoms, 30 k-points, bands at 4 k-points, spin-polarised): 76 s on 16 vCPUs (AMD EPYC)."]}}